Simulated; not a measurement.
{"series": "The Au–Sc system: Hall coefficients", "what_changes": "the structure, and the share of Sc where the formulas differ", "about": "These values are gathered from the members' own records, and the series may have further members that aren't given here. A pair of members is compared in the methods that have both. The methods disagree on it if two put it in opposite orders, each by more than any stated margin, and it's otherwise too close to tell if one is within that margin. Signs are counted likewise. A percentage is null where the mean size is within the margin. Agreement between methods doesn't show that they're right.", "quantities": [{"quantity": "the mean weak-field Hall coefficient at 295 K, for equal mean free paths, in 1e-10 m³/C", "methods_and_checks": ["Plane-wave PAW DFT, on perfect crystals at zero pressure, some of which may really be disordered, or stable only at another pressure or temperature. The main method is r²SCAN. Every method takes the main one's 0 K lattice. The transport is semiclassical, and the scattering isn't calculated: all states are assumed to have equal paths. The mean is a third of the Hall tensor's trace, and is negative for electrons. Our Hall coefficients missed their lab check, which was fixed beforehand for equal paths. In 15 nonmagnetic compounds at room temperature, two of them silicides and none an aluminide, the main method's differed from the measured ones by a median 59%, with one sign wrong, and 5 of 14 elements' signs were wrong too. For equal times the compounds' differed by 57%, with no sign wrong. With the phonons' own scattering they differed by 39%, with no sign wrong, in the 14 that gave a value. Most of the measurements are of films or were read off figures, and three doubtful ones were left out. Other studies of three of our worst misses, which we looked for only afterwards, differ from those used by up to tenfold and lie nearer to ours, so these figures may overstate our errors up to twofold."], "members": [{"member": "ScAu4 (I4/m)", "note": "For a field along at least one axis, the Hall coefficient's sign depends on the scattering.", "r²SCAN": 2.79, "PBEsol": 2.91, "LAK": 2.79, "HSE06": 2.52, "r²SCAN with spin–orbit coupling": 2.98}, {"member": "ScAu2 (I4/mmm)", "note": "The mean Hall coefficient's sign depends on the scattering: r²SCAN's for equal paths is the opposite of that for equal times and the phonons' own scattering in r²SCAN, PBEsol and RPBE, and so may be wrong.", "r²SCAN": 0.257, "PBEsol": 0.208, "LAK": 0.207, "HSE06": 0.329, "r²SCAN with spin–orbit coupling": 0.338}, {"member": "ScAu (Pm-3m)", "note": "In HSE06 the program warned of a possible lower state, with a gap or unpaired spins, though true metals can get that warning too. None was searched for. Its lattice has imaginary harmonic phonons at 295 K in r²SCAN and PBEsol, of up to 2.9i meV. Whether the real crystal keeps this structure wasn't calculated. In PBEsol the program warned that its phonons hadn't converged with their meshes.", "r²SCAN": 0.582, "PBEsol": 0.047, "LAK": 0.574, "HSE06": 0.567, "r²SCAN with spin–orbit coupling": 0.518}], "agreement": {"margin": 0.05, "all methods": {"on_each_member's_sign": {"agree": 2, "disagree": 0, "too_close_to_tell": 1}, "on_each_pair's_order": {"agree": 2, "disagree": 1}}, "PBEsol against r²SCAN": {"on_each_member's_sign": {"agree": 2, "disagree": 0, "too_close_to_tell": 1}, "on_each_pair's_order": {"agree": 2, "disagree": 1}, "mean_difference": -0.155, "mean_absolute_difference_as_percent_of_the_mean_size": 19.4, "mean_absolute_difference_in_changes_between_members_as_percent_of_their_mean_size": 25.9}, "LAK against r²SCAN": {"on_each_member's_sign": {"agree": 3, "disagree": 0}, "on_each_pair's_order": {"agree": 3, "disagree": 0}, "mean_difference": -0.0193, "mean_absolute_difference_as_percent_of_the_mean_size": 1.6, "mean_absolute_difference_in_changes_between_members_as_percent_of_their_mean_size": 2.0}, "HSE06 against r²SCAN": {"on_each_member's_sign": {"agree": 3, "disagree": 0}, "on_each_pair's_order": {"agree": 3, "disagree": 0}, "mean_difference": -0.071, "mean_absolute_difference_as_percent_of_the_mean_size": 9.8, "mean_absolute_difference_in_changes_between_members_as_percent_of_their_mean_size": 13.5}, "r²SCAN with spin–orbit coupling against r²SCAN": {"on_each_member's_sign": {"agree": 3, "disagree": 0}, "on_each_pair's_order": {"agree": 3, "disagree": 0}, "mean_difference": 0.069, "mean_absolute_difference_as_percent_of_the_mean_size": 9.2, "mean_absolute_difference_in_changes_between_members_as_percent_of_their_mean_size": 10.0}}}, {"quantity": "the mean weak-field Hall coefficient at 295 K, for equal relaxation times, in 1e-10 m³/C", "methods_and_checks": ["Plane-wave PAW DFT, on perfect crystals at zero pressure, some of which may really be disordered, or stable only at another pressure or temperature. The main method is r²SCAN. Every method takes the main one's 0 K lattice. The transport is semiclassical, and the scattering isn't calculated: all states are assumed to have equal times. The mean is a third of the Hall tensor's trace, and is negative for electrons. Our Hall coefficients missed their lab check, which was fixed beforehand for equal paths. In 15 nonmagnetic compounds at room temperature, two of them silicides and none an aluminide, the main method's differed from the measured ones by a median 59%, with one sign wrong, and 5 of 14 elements' signs were wrong too. For equal times the compounds' differed by 57%, with no sign wrong. With the phonons' own scattering they differed by 39%, with no sign wrong, in the 14 that gave a value. Most of the measurements are of films or were read off figures, and three doubtful ones were left out. Other studies of three of our worst misses, which we looked for only afterwards, differ from those used by up to tenfold and lie nearer to ours, so these figures may overstate our errors up to twofold."], "members": [{"member": "ScAu4 (I4/m)", "note": "For a field along at least one axis, the Hall coefficient's sign depends on the scattering.", "r²SCAN": 1.07, "PBEsol": 0.737, "LAK": 1.78, "HSE06": 0.706, "r²SCAN with spin–orbit coupling": 0.726}, {"member": "ScAu2 (I4/mmm)", "note": "The mean Hall coefficient's sign depends on the scattering: r²SCAN's for equal paths is the opposite of that for equal times and the phonons' own scattering in r²SCAN, PBEsol and RPBE, and so may be wrong.", "r²SCAN": -1.82, "PBEsol": -1.71, "LAK": -1.8, "HSE06": -2.38, "r²SCAN with spin–orbit coupling": -1.69}, {"member": "ScAu (Pm-3m)", "note": "In HSE06 the program warned of a possible lower state, with a gap or unpaired spins, though true metals can get that warning too. None was searched for. Its lattice has imaginary harmonic phonons at 295 K in r²SCAN and PBEsol, of up to 2.9i meV. Whether the real crystal keeps this structure wasn't calculated. In PBEsol the program warned that its phonons hadn't converged with their meshes.", "r²SCAN": 0.391, "PBEsol": 0.39, "LAK": 0.366, "HSE06": 0.308, "r²SCAN with spin–orbit coupling": 0.51}], "agreement": {"margin": 0.05, "all methods": {"on_each_member's_sign": {"agree": 3, "disagree": 0}, "on_each_pair's_order": {"agree": 3, "disagree": 0}}, "PBEsol against r²SCAN": {"on_each_member's_sign": {"agree": 3, "disagree": 0}, "on_each_pair's_order": {"agree": 3, "disagree": 0}, "mean_difference": -0.0747, "mean_absolute_difference_as_percent_of_the_mean_size": 13.5, "mean_absolute_difference_in_changes_between_members_as_percent_of_their_mean_size": 15.3}, "LAK against r²SCAN": {"on_each_member's_sign": {"agree": 3, "disagree": 0}, "on_each_pair's_order": {"agree": 3, "disagree": 0}, "mean_difference": 0.235, "mean_absolute_difference_as_percent_of_the_mean_size": 23.0, "mean_absolute_difference_in_changes_between_members_as_percent_of_their_mean_size": 25.4}, "HSE06 against r²SCAN": {"on_each_member's_sign": {"agree": 3, "disagree": 0}, "on_each_pair's_order": {"agree": 3, "disagree": 0}, "mean_difference": -0.336, "mean_absolute_difference_as_percent_of_the_mean_size": 30.7, "mean_absolute_difference_in_changes_between_members_as_percent_of_their_mean_size": 16.5}, "r²SCAN with spin–orbit coupling against r²SCAN": {"on_each_member's_sign": {"agree": 3, "disagree": 0}, "on_each_pair's_order": {"agree": 3, "disagree": 0}, "mean_difference": -0.0317, "mean_absolute_difference_as_percent_of_the_mean_size": 18.1, "mean_absolute_difference_in_changes_between_members_as_percent_of_their_mean_size": 16.4}}}, {"quantity": "the mean weak-field Hall coefficient at 295 K, for the phonons' own scattering, in 1e-10 m³/C", "methods_and_checks": ["Plane-wave PAW DFT, on perfect crystals at zero pressure, some of which may really be disordered, or stable only at another pressure or temperature. The main method is r²SCAN. The linearised Boltzmann equation was solved at 295 K, at each functional's own 0 K lattice and without spin–orbit coupling, with harmonic phonons and their couplings from density-functional perturbation theory. It leaves out thermal expansion, anharmonicity, defects and all other scattering. The mean is a third of the Hall tensor's trace, and is negative for electrons. Our Hall coefficients missed their lab check, which was fixed beforehand for equal paths. In 15 nonmagnetic compounds at room temperature, two of them silicides and none an aluminide, the main method's differed from the measured ones by a median 59%, with one sign wrong, and 5 of 14 elements' signs were wrong too. For equal times the compounds' differed by 57%, with no sign wrong. With the phonons' own scattering they differed by 39%, with no sign wrong, in the 14 that gave a value. Most of the measurements are of films or were read off figures, and three doubtful ones were left out. Other studies of three of our worst misses, which we looked for only afterwards, differ from those used by up to tenfold and lie nearer to ours, so these figures may overstate our errors up to twofold."], "members": [{"member": "ScAu4 (I4/m)", "r²SCAN": 1.37}, {"member": "ScAu2 (I4/mmm)", "r²SCAN": -0.165, "PBEsol": -0.156, "RPBE": -0.24}, {"member": "ScAu (Pm-3m)", "note": "In HSE06 the program warned of a possible lower state, with a gap or unpaired spins, though true metals can get that warning too. None was searched for. Its lattice has imaginary harmonic phonons at 295 K in r²SCAN and PBEsol, of up to 2.9i meV. Whether the real crystal keeps this structure wasn't calculated. In PBEsol the program warned that its phonons hadn't converged with their meshes. There's no value in r²SCAN and PBEsol.", "RPBE": 0.761}]}, {"quantity": "the transverse magnetoresistance at 295 K, in 10 T and for a path of 10 nm, in %", "methods_and_checks": ["Plane-wave PAW DFT, on perfect crystals at zero pressure, some of which may really be disordered, or stable only at another pressure or temperature. The main method is r²SCAN. Every method takes the main one's 0 K lattice. The transport is semiclassical, and the scattering isn't calculated: all states are assumed to have equal paths. It's a mean over three axes at right angles, and has no lab check."], "members": [{"member": "ScAu4 (I4/m)", "r²SCAN": 1.2, "PBEsol": 1.1, "LAK": 1.2, "HSE06": 1.1, "r²SCAN with spin–orbit coupling": 0.92}, {"member": "ScAu2 (I4/mmm)", "r²SCAN": 0.41, "PBEsol": 0.41, "LAK": 0.39, "HSE06": 0.45, "r²SCAN with spin–orbit coupling": 0.42}, {"member": "ScAu (Pm-3m)", "note": "In HSE06 the program warned of a possible lower state, with a gap or unpaired spins, though true metals can get that warning too. None was searched for. Its lattice has imaginary harmonic phonons at 295 K in r²SCAN and PBEsol, of up to 2.9i meV. Whether the real crystal keeps this structure wasn't calculated. In PBEsol the program warned that its phonons hadn't converged with their meshes.", "r²SCAN": 0.74, "PBEsol": 0.77, "LAK": 0.8, "HSE06": 0.86, "r²SCAN with spin–orbit coupling": 0.52}], "agreement": {"margin": 0.01, "all methods": {"on_each_member's_sign": {"agree": 3, "disagree": 0}, "on_each_pair's_order": {"agree": 3, "disagree": 0}}, "PBEsol against r²SCAN": {"on_each_member's_sign": {"agree": 3, "disagree": 0}, "on_each_pair's_order": {"agree": 3, "disagree": 0}, "mean_difference": -0.0233, "mean_absolute_difference_as_percent_of_the_mean_size": 5.5, "mean_absolute_difference_in_changes_between_members_as_percent_of_their_mean_size": 16.5}, "LAK against r²SCAN": {"on_each_member's_sign": {"agree": 3, "disagree": 0}, "on_each_pair's_order": {"agree": 3, "disagree": 0}, "mean_difference": 0.0133, "mean_absolute_difference_as_percent_of_the_mean_size": 3.4, "mean_absolute_difference_in_changes_between_members_as_percent_of_their_mean_size": 10.1}, "HSE06 against r²SCAN": {"on_each_member's_sign": {"agree": 3, "disagree": 0}, "on_each_pair's_order": {"agree": 3, "disagree": 0}, "mean_difference": 0.02, "mean_absolute_difference_as_percent_of_the_mean_size": 11.1, "mean_absolute_difference_in_changes_between_members_as_percent_of_their_mean_size": 27.8}, "r²SCAN with spin–orbit coupling against r²SCAN": {"on_each_member's_sign": {"agree": 3, "disagree": 0}, "on_each_pair's_order": {"agree": 3, "disagree": 0}, "mean_difference": -0.163, "mean_absolute_difference_as_percent_of_the_mean_size": 21.7, "mean_absolute_difference_in_changes_between_members_as_percent_of_their_mean_size": 36.7}}}]}